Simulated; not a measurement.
{"material": "amorphous SiO₂/largely crystalline HfO₂ with an oxide layer of 75% La and 25% Tc", "family": "dipole layers between amorphous silica and largely crystalline hafnia", "design": {"dopant": "La", "codopant": "Tc", "share": 25}, "added_cations_1e14_per_cm2": {"La": 5.44, "Tc": 1.81}, "method": "Learned potentials made this structure. NEP89 quenched the two films, and PET-MAD relaxed them, and then, with every mass set to 25 u, melted the middle of the stack at 5000 K, held it at 3200 K for 4.5 ps, cooled it to 1400 K in 9 ps and then to 100 K, and relaxed it. r²SCAN at 500 eV (PAW, Γ point, dipole correction) then relaxed it for up to 12 steps, towards 0.12 eV/Å. Atoms tagged 0 stayed where the potentials put them, and those tagged 2 moved as one body. The undoped stacks' and crystalline oxides' values were calculated beforehand in the DFT code, with the same PAW files. A threshold shift is the vacuum step of a blank, which is the same stack with a layer of HfO₂, less this stack's. In trials with Tc alone, no chain of bonds joined the silica to the hafnia in 8 of 11 cells. The shift of such a cell is that of two separate faces with the oxide between them, and not of a bonded gate stack.", "check_against_measurements": "This method missed its check: for six elements, differences between mean shifts were 0.32 V off, where 0.25 was allowed and predicting no change gives 0.44. That supports a large change's direction, and not its size. The other quantities are unchecked. No measured shift was compared for Tc.", "limits": "There is no silicon channel, gate metal or fixed charge, and the layer was put at the interface by hand. The potentials have no explicit long-range electrostatics. PET-MAD's energies favour large dipoles more than r²SCAN's do, so it probably exaggerates differences between layers. The slab's free faces can set its gap. The melt's height is fixed by an assumed volume for each oxide, which the added thickness mostly repeats.", "note": "This is one small glass. Its step scatters from glass to glass by 0.6 to 1.2 V, depending on the layer, so only the mean of many is a prediction. A state's shares are as the DFT code divides it among the atoms, and another division would give other shares.", "zero_of_the_shifts": "The blank only adds HfO₂ to HfO₂, which should shift nothing, yet its vacuum step lies 0.26 ± 0.05 V from that of the stack with no layer, for an unknown cause. So the zero of these shifts is unsure by about that much, and those from the blank were mostly more negative than the measured ones.", "threshold_shift_of_all_cells_V": {"mean": -0.511, "standard_error": 0.071, "cells": 113, "mean_from_the_stack_with_no_layer": -0.247}, "left_out_of_the_mean_because": "the gap was under 0.2 eV", "r2SCAN": {"vacuum_step_hafnia_less_silica_eV": -1.714, "slab_gap_eV": 0.049, "highest_filled_state_shares": {"Si": 0.06, "O": 0.94, "Hf": 0.0, "La": 0.0, "Tc": 0.01}, "lowest_empty_state_shares": {"Si": 0.01, "O": 0.47, "Hf": 0.0, "La": 0.02, "Tc": 0.5}, "threshold_shift_V": -0.139, "largest_force_left_eV_per_angstrom": 0.134, "dopants": {"La": {"effective_coordination_number": 5.63, "oxygen_bond_angstrom": 2.448, "share_of_its_oxygens_on_Si": 0.29, "share_of_its_oxygens_on_Hf": 0.55}, "Tc": {"effective_coordination_number": 4.38, "oxygen_bond_angstrom": 1.754, "share_of_its_oxygens_on_Si": 0.11, "share_of_its_oxygens_on_Hf": 0.22}}, "Si_O_Si_bridges": 44, "oxygens_on_one_Si": 8, "O_O_bonds": 0}, "structure_from_the_learned_potentials": {"cell_angstrom": [10.5, 10.5, 30.0], "elements": "Si Si Si O O O O O Si O O O O O O O O O Si O Si O O O Si O O O O O Si O Si O O Si Si O Si Si Si O O O Si O O O Si O O Si O Si Si O O O O O O O O Si O O O Si Si O Si Si Hf O O Hf Hf O Hf O O O O O O Hf O Hf O Hf Hf O O Hf Hf O O O O Hf O O Hf O O O O Hf Hf Hf O Hf O O O O O Hf O O O O O Hf O Hf Hf O Hf O O O Hf O Hf O O O O O Hf O O O O La O O O O La O O La O Tc Tc La O O La O O La O O O O", "tags": "101000110010010110110100101010110101100011110110011011010001100101011000122122212221121222221212122211121121112211112121112121221111222221211121111111111111111111111111", "positions_angstrom": [[5.327, 9.367, 10.585], [5.356, 6.507, 5.767], [5.466, 1.734, 9.142], [4.18, 5.397, 5.606], [1.628, 4.806, 5.534], [1.114, 8.47, 7.701], [4.951, 2.762, 10.348], [6.653, 4.452, 11.204], [8.049, 5.33, 5.978], [6.78, 2.412, 8.431], [0.371, 1.974, 12.361], [6.089, 2.103, 5.914], [2.906, 4.525, 7.83], [3.134, 1.828, 12.304], [0.042, 10.028, 5.902], [9.121, 4.107, 11.866], [4.168, 5.019, 11.973], [6.75, 5.894, 5.173], [3.165, 5.532, 9.03], [8.9, 9.008, 12.294], [1.043, 8.726, 6.108], [5.593, 8.142, 9.587], [2.514, 9.02, 5.549], [9.442, 9.755, 8.235], [0.456, 2.196, 9.263], [4.476, 9.098, 7.453], [3.723, 9.465, 10.906], [7.927, 3.803, 6.487], [1.609, 10.165, 12.258], [8.487, 1.21, 6.684], [8.128, 5.138, 11.073], [1.589, 1.301, 10.123], [0.017, 8.71, 8.858], [7.903, 6.645, 11.653], [3.513, 2.834, 5.893], [1.765, 1.297, 11.718], [9.38, 2.495, 11.678], [0.571, 7.324, 5.448], [4.574, 1.642, 6.266], [4.758, 7.742, 8.287], [1.863, 4.639, 14.713], [9.527, 1.98, 10.142], [5.726, 0.369, 10.055], [6.275, 9.013, 11.861], [0.358, 5.767, 5.887], [0.779, 3.712, 9.253], [1.04, 8.905, 10.148], [5.62, 6.753, 7.349], [9.351, 6.058, 8.413], [2.251, 5.569, 10.372], [8.66, 5.132, 9.551], [4.083, 9.208, 5.872], [4.71, 5.203, 9.48], [2.703, 5.834, 11.91], [9.804, 0.37, 7.106], [9.672, 7.406, 9.232], [4.896, 7.964, 5.147], [0.142, 5.61, 7.508], [4.504, 1.344, 7.871], [8.327, 1.647, 12.561], [1.725, 3.038, 14.711], [0.369, 1.413, 7.81], [4.37, 0.25, 5.448], [5.117, 4.368, 10.779], [9.456, 5.36, 5.152], [2.503, 7.505, 12.046], [3.315, 7.041, 8.453], [2.196, 8.943, 11.278], [7.608, 8.072, 12.398], [8.207, 6.273, 7.299], [3.06, 4.377, 6.206], [7.349, 2.369, 6.895], [3.644, 5.14, 17.403], [9.977, 5.293, 24.796], [6.48, 8.1, 24.852], [8.209, 0.239, 20.712], [1.23, 9.251, 24.421], [9.979, 0.043, 24.798], [8.228, 4.0, 24.425], [8.238, 4.389, 15.687], [1.229, 7.781, 23.03], [1.227, 5.256, 22.838], [2.977, 5.293, 24.792], [7.825, 9.392, 17.286], [4.732, 3.775, 18.81], [2.979, 1.417, 23.322], [9.972, 1.209, 21.293], [8.231, 9.25, 24.425], [6.476, 2.85, 24.853], [6.478, 1.414, 23.327], [1.228, 4.001, 24.42], [8.226, 2.529, 23.039], [2.922, 3.791, 20.705], [2.979, 6.667, 23.322], [10.22, 7.681, 19.526], [4.737, 0.006, 22.84], [4.272, 8.97, 19.525], [2.98, 8.103, 24.848], [4.734, 5.257, 22.84], [4.729, 4.0, 24.422], [3.051, 6.414, 21.167], [2.149, 4.039, 18.13], [1.092, 0.139, 20.705], [8.229, 7.78, 23.036], [1.27, 1.2, 19.052], [4.872, 1.279, 19.205], [8.228, 5.254, 22.842], [2.917, 7.523, 19.412], [2.454, 1.326, 15.41], [3.056, 2.32, 19.037], [4.731, 7.781, 23.034], [9.976, 1.414, 23.325], [9.983, 6.488, 21.249], [10.072, 4.102, 20.209], [9.672, 9.598, 19.882], [6.45, 6.384, 21.052], [8.228, 0.004, 22.842], [6.549, 2.638, 19.253], [6.478, 5.291, 24.799], [6.708, 9.39, 20.435], [2.884, 7.057, 17.387], [4.567, 6.241, 19.057], [1.227, 0.006, 22.838], [8.215, 5.166, 20.528], [9.982, 8.102, 24.848], [4.916, 10.471, 20.688], [4.732, 9.251, 24.423], [1.226, 2.53, 23.031], [1.244, 4.946, 20.78], [6.259, 7.784, 16.277], [6.482, 1.325, 21.204], [1.184, 6.262, 19.26], [6.48, 6.664, 23.326], [4.729, 2.531, 23.033], [9.978, 6.666, 23.324], [6.479, 0.041, 24.801], [2.98, 0.043, 24.791], [3.139, 1.764, 17.132], [2.977, 2.853, 24.846], [7.205, 7.772, 13.941], [4.77, 4.995, 20.689], [2.994, 0.931, 21.076], [9.979, 2.852, 24.85], [1.527, 8.736, 20.253], [0.226, 8.316, 17.668], [6.433, 7.81, 18.795], [6.483, 3.879, 20.858], [4.105, 0.676, 14.596], [10.073, 2.192, 16.647], [5.685, 5.073, 16.576], [10.159, 4.104, 17.56], [1.868, 5.282, 13.178], [6.009, 3.342, 14.354], [9.734, 0.063, 13.579], [7.093, 10.323, 14.787], [7.475, 8.828, 15.569], [6.649, 3.82, 15.872], [9.918, 0.232, 17.537], [8.079, 1.307, 19.05], [0.708, 5.424, 15.587], [5.262, 1.318, 12.952], [6.565, 2.477, 16.946], [9.259, 8.662, 15.28], [1.223, 7.758, 15.84], [1.11, 10.318, 15.467], [8.503, 6.705, 19.123], [3.265, 5.037, 15.448], [7.848, 4.15, 18.755]]}, "structure_after_r2SCAN": {"cell_angstrom": [10.5, 10.5, 30.0], "elements": "Si Si Si O O O O O Si O O O O O O O O O Si O Si O O O Si O O O O O Si O Si O O Si Si O Si Si Si O O O Si O O O Si O O Si O Si Si O O O O O O O O Si O O O Si Si O Si Si Hf O O Hf Hf O Hf O O O O O O Hf O Hf O Hf Hf O O Hf Hf O O O O Hf O O Hf O O O O Hf Hf Hf O Hf O O O O O Hf O O O O O Hf O Hf Hf O Hf O O O Hf O Hf O O O O O Hf O O O O La O O O O La O O La O Tc Tc La O O La O O La O O O O", "tags": "101000110010010110110100101010110101100011110110011011010001100101011000122122212221121222221212122211121121112211112121112121221111222221211121111111111111111111111111", "positions_angstrom": [[5.307, 9.331, 10.575], [5.356, 6.507, 5.767], [5.459, 1.737, 9.136], [4.18, 5.397, 5.606], [1.628, 4.806, 5.534], [1.114, 8.47, 7.701], [4.974, 2.748, 10.379], [6.636, 4.53, 11.193], [8.049, 5.33, 5.978], [6.78, 2.412, 8.431], [0.297, 1.969, 12.312], [6.089, 2.103, 5.914], [2.906, 4.525, 7.83], [2.985, 1.762, 12.599], [0.042, 10.028, 5.902], [9.099, 4.105, 11.83], [4.125, 5.032, 11.941], [6.75, 5.894, 5.173], [3.16, 5.534, 9.012], [8.922, 9.147, 12.253], [1.043, 8.726, 6.108], [5.605, 8.117, 9.585], [2.514, 9.02, 5.549], [9.442, 9.755, 8.235], [0.486, 2.205, 9.257], [4.476, 9.098, 7.453], [3.714, 9.382, 10.92], [7.927, 3.803, 6.487], [1.583, 10.138, 12.245], [8.487, 1.21, 6.684], [8.133, 5.161, 11.036], [1.633, 1.318, 10.155], [0.017, 8.71, 8.858], [7.982, 6.697, 11.566], [3.513, 2.834, 5.893], [1.722, 1.274, 11.755], [9.343, 2.5, 11.591], [0.571, 7.324, 5.448], [4.574, 1.642, 6.266], [4.758, 7.742, 8.287], [1.852, 4.459, 14.516], [9.525, 1.959, 10.078], [5.682, 0.357, 10.057], [6.309, 9.031, 11.828], [0.358, 5.767, 5.887], [0.818, 3.706, 9.293], [1.046, 8.88, 10.14], [5.62, 6.753, 7.349], [9.351, 6.058, 8.413], [2.217, 5.625, 10.32], [8.655, 5.108, 9.519], [4.083, 9.208, 5.872], [4.697, 5.176, 9.464], [2.646, 5.806, 11.858], [9.804, 0.37, 7.106], [9.668, 7.407, 9.227], [4.896, 7.964, 5.147], [0.142, 5.61, 7.508], [4.504, 1.344, 7.871], [8.223, 1.684, 12.442], [1.612, 2.887, 14.708], [0.369, 1.413, 7.81], [4.37, 0.25, 5.448], [5.104, 4.38, 10.78], [9.456, 5.36, 5.152], [2.425, 7.471, 12.106], [3.315, 7.041, 8.453], [2.167, 8.912, 11.295], [7.71, 8.13, 12.301], [8.207, 6.273, 7.299], [3.06, 4.377, 6.206], [7.349, 2.369, 6.895], [3.786, 4.988, 17.013], [10.197, 5.136, 24.353], [6.7, 7.943, 24.408], [8.424, 0.104, 20.277], [1.451, 9.094, 23.977], [10.199, -0.114, 24.354], [8.448, 3.843, 23.982], [8.387, 4.29, 15.288], [1.449, 7.624, 22.587], [1.447, 5.1, 22.395], [3.198, 5.136, 24.348], [7.988, 9.206, 17.129], [4.916, 3.608, 18.337], [3.199, 1.26, 22.878], [10.194, 1.06, 20.847], [8.451, 9.093, 23.982], [6.696, 2.693, 24.409], [6.698, 1.257, 22.884], [1.448, 3.844, 23.976], [8.446, 2.372, 22.595], [3.15, 3.631, 20.267], [3.2, 6.51, 22.878], [10.421, 7.488, 19.114], [4.957, -0.151, 22.396], [4.482, 8.808, 19.163], [3.2, 7.946, 24.404], [4.954, 5.1, 22.397], [4.949, 3.844, 23.979], [3.262, 6.262, 20.751], [2.294, 3.867, 17.731], [1.316, 0.002, 20.27], [8.45, 7.623, 22.592], [1.444, 1.062, 18.574], [5.09, 1.107, 18.731], [8.448, 5.097, 22.398], [3.116, 7.378, 19.007], [2.74, 1.146, 14.832], [3.268, 2.141, 18.502], [4.951, 7.624, 22.59], [10.197, 1.258, 22.881], [10.205, 6.286, 20.814], [10.277, 3.906, 19.763], [9.869, 9.405, 19.504], [6.655, 6.222, 20.626], [8.448, -0.152, 22.399], [6.751, 2.469, 18.784], [6.698, 5.134, 24.356], [6.909, 9.262, 20.083], [3.071, 6.924, 16.977], [4.726, 6.058, 18.653], [1.447, -0.151, 22.394], [8.46, 4.962, 20.061], [10.202, 7.945, 24.405], [5.128, 10.344, 20.255], [4.952, 9.094, 23.979], [1.447, 2.373, 22.587], [1.45, 4.764, 20.325], [6.221, 7.868, 16.052], [6.697, 1.205, 20.75], [1.416, 6.116, 18.858], [6.7, 6.507, 22.882], [4.949, 2.374, 22.589], [10.198, 6.509, 22.88], [6.699, -0.116, 24.357], [3.2, -0.114, 24.347], [3.365, 1.671, 16.597], [3.197, 2.696, 24.402], [7.311, 7.735, 13.841], [4.95, 4.806, 20.269], [3.202, 0.779, 20.624], [10.199, 2.695, 24.406], [1.724, 8.606, 19.803], [0.412, 8.114, 17.265], [6.61, 7.608, 18.546], [6.697, 3.729, 20.37], [4.504, 0.443, 14.285], [9.76, 1.681, 15.869], [5.829, 5.027, 16.162], [10.287, 3.586, 16.986], [1.744, 5.123, 13.003], [6.103, 3.334, 13.956], [9.715, 0.244, 13.708], [7.228, 10.342, 14.672], [7.542, 8.807, 15.411], [6.783, 3.762, 15.47], [10.166, -0.062, 17.176], [8.312, 1.161, 18.605], [0.747, 5.277, 15.421], [5.682, 1.193, 12.738], [6.676, 2.391, 16.491], [9.352, 8.706, 15.086], [1.434, 7.611, 15.408], [1.417, 10.167, 15.162], [8.708, 6.514, 18.716], [3.323, 4.875, 15.081], [8.085, 3.954, 18.264]]}, "run_times": ["melt and quench of 2 cells with the learned potential PET-MAD, 64 runs (168 atoms): 2,134 to 11,784 s each on 4 vCPUs (AMD EPYC, Intel Xeon).", "r²SCAN relaxation, 128 runs (168 atoms): 155 to 1,141 s each on 16 vCPUs (AMD EPYC, Intel Xeon).", "HSE06 single point, 4 runs (168 atoms): 984 to 2,833 s each on 16 vCPUs (AMD EPYC, Intel Xeon)."]}